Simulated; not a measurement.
{"property": "hyperfine couplings of a paramagnetic defect, as ESR and ENDOR would see them", "host": "silicon", "formula": "Si", "defect": "Au on a site of Si next to Sb on a site of Si", "symbol": "Au_Si–Sb_Si", "charge": -1, "spin_S": "1/2", "method": "Every coupling is calculated by DFT, and not measured, in the plane-wave PAW program VASP 6.6.1 (a patched build), with the tensors as in Szász, Hornos, Marsman and Gali (Phys. Rev. B 88, 075202). Each is under its method's name: the screened hybrid HSE06; DD-PBE0, an unscreened hybrid with a share of 1/ε∞ = 0.089 of exact exchange (with ε∞ from HSE06 in our DFT code); the meta-GGA r²SCAN; or the GGA PBEsol. With less exact exchange a trapped carrier tends to spread further. The cell has 216 sites, on r²SCAN's lattice from our DFT code, with the Γ point alone, a cutoff of 400 eV and the PAW files Au, Sb_d_GW and Si_GW. The starting structure and the spin came from an earlier search over sites, shapes and spins, in r²SCAN and HSE06 in our DFT code. That state was first relaxed more tightly in HSE06 in that program. HSE06 relaxed it at that spin, aiming at forces under 0.05 eV/Å. Each method was then made self-consistent at that one structure and spin, from HSE06's orbitals. To show the one k-point's error, which is probably smaller in the hybrids, PBEsol was also run on a 2×2×2 Monkhorst–Pack mesh. The contact term includes VASP's perturbative term for the core's polarisation at Au, which VASP finds with a GGA's potential in every method. It leaves out the frozen core's polarisation at Sb and Si. No quadrupole coupling is given for Au, as the field gradient there depends too much on the PAW file or on spin–orbit coupling. The calculation is scalar-relativistic, with no spin–orbit coupling, and so has no g shift and no orbital term. It has no vibrations either. Nuclear spins, moments and abundances are from EasySpin's table, after Stone (IAEA INDC(NDS)-0658 and 0650).", "lab_check": "For transition-metal guests' own nuclei, the method missed its check against 28 measured couplings: HSE06's median error in a coupling's size was 39%, with 8 within 30%. DD-PBE0's was 39%, r²SCAN's 51% and PBEsol's 48%. Even the 16 d³ and d⁵ ions of V to Fe, which have little orbital moment, were all too small in size in HSE06, by 30 to 57%. The 5 d⁷ and d⁸ ions of Co, Ni and Cu, whose orbital term is left out, were all too large, by 15 to 216%. For nuclei other than transition-metal guests' own, the method passed its check against 73 measured couplings of 45 centres: HSE06's median error in a coupling's size was 7%, with 65 within 30%. DD-PBE0's was 7%, r²SCAN's 10% and PBEsol's 19%. HSE06's median error in 16 measured quadrupole couplings' sizes was 8%, and 58 of 71 centres had the point group of their source's model. Signs weren't checked, and many of the measured values were read from abstracts or from others' tables. Another 8 measured centres have no finished calculation.", "known_error": "In tests in HSE06 on a few centres, the largest coupling of the atom with the most spin changed by up to 7% in a cell twice as large (5 centres, in SiC, AlN, Si₃N₄ and HfO₂), by up to 3% with a higher cutoff and finer grids (9 centres), and by under 1% when relaxed further (10). In the first two of those tests, weaker couplings changed by up to 11% and 6%. All of those were at the Γ point. For five more centres in smaller cells of InGaZnO₄, In₂O₃ and ZnO, three of them at a mean-value point, the higher cutoff and finer grids changed none by over 4%. In narrower gaps the spin reaches further, and the errors are larger: for Se⁺ in Si, in PBEsol, 512 sites on a mesh changed the nearest Si's coupling by about 20%, and a weaker one by over a factor of two. Each PAW file was tested on a few small radicals or free ions, against all-electron X2C in PySCF in the same functional, with the coupling's operator by our own code. Each isotope below has VASP's error in a for the worst test with s-like spin, and for the worst with pure p or d spin, whose a comes from polarisation alone, where there was such a test. Those errors are percentages of the all-electron HSE06 value, and a positive one lies on the side away from zero. With p or d spin, much of r²SCAN's and PBEsol's difference from HSE06 in a is this error in the core's treatment, so b and the atoms' spins compare the functionals more fairly. The field gradients weren't tested in that way. Quadrupole couplings of B, Zn, Ga, Ge and In may be somewhat off. Searching 61 defects again, with three times the random moves, found a lower state at 7 of their 183 stable charges (4%).", "definitions": "Couplings are for H = S·A·I, with the state's whole spin S, and include the sign of the isotope's magnetic moment. The isotropic part a is the contact term. The axial part b is half of the dipolar principal value of largest size, so an axial tensor has a + 2b along its axis and a − b across it. At g = 2, 28.0 MHz splits a line by 1 mT. Vzz is the electric field gradient's principal value of largest size, and η is |Vxx − Vyy|/|Vzz|. In the methods other than HSE06, b and Vzz are from the principal values whose axes lie nearest to HSE06's. An atom's spin is the net spin, in electrons, of all the space that is nearer to it than to any other atom, so a vacancy's is shared among its neighbours. The parts by angular momentum are those within its PAW sphere, which misses much of a diffuse orbital and can take in some of a neighbour's. Places are in Å from the defect's middle. They and the axes are in the Cartesian frame of the primitive cell below. A small v is a vacancy.", "notes": ["Spin lies in the d shell of Au. Except in high-spin d⁵ and octahedral d³, the missing orbital term can change its couplings by up to a factor of three, or even their sign.", "The energy changes little in HSE06 as the spin is shared otherwise among its atoms, so a real centre may share it otherwise, or show an average."], "structure_in_HSE06": {"in_words": "One Sb lies on a 4-fold site of Si, with 3 Si at 2.53 Å and 1 Au at 2.64 Å. One Au lies 0.31 Å from a 4-fold site of Si, with 3 Si at 2.35 to 2.39 Å and 1 Sb at 2.64 Å. Those two atoms are 2.64 Å apart.", "atoms_as_element_x_y_z_spin": ["Sb -0.74 0.74 -0.80 0.01", "Au 0.74 -0.74 0.80 0.20", "Si -0.80 -2.12 1.92 0.07", "Si 2.12 0.80 1.92 0.07", "Si 2.01 -2.01 -0.77 0.24", "Si -2.23 2.23 0.61 0.01", "Si -2.23 -0.68 -2.28 0.00", "Si 0.68 2.23 -2.28 0.00"]}, "spin_on_all_atoms_by_element": {"HSE06": {"Au": 0.2, "Sb": 0.01, "Si": 0.8}, "DD-PBE0": {"Au": 0.18, "Sb": 0.01, "Si": 0.81}, "r²SCAN": {"Au": 0.18, "Sb": 0.0, "Si": 0.81}, "PBEsol": {"Au": 0.15, "Sb": 0.01, "Si": 0.84}, "PBEsol on the mesh": {"Au": 0.17, "Sb": 0.01, "Si": 0.82}}, "isotopes": {"¹²¹Sb": {"I": "5/2", "γ/2π_MHz/T": 10.255, "Q_barn": -0.543, "natural_abundance_percent": 57.21, "tests_on_radicals": {"with s-like spin": {"all_electron_a_in_HSE06_MHz": 2781, "VASP's_error_percent": {"HSE06": 3, "r²SCAN": -2, "PBEsol": 7}}, "with pure p spin": {"all_electron_a_in_HSE06_MHz": -213, "VASP's_error_percent": {"HSE06": 0, "r²SCAN": 128, "PBEsol": -37}}, "VASP's_error_in_b_in_HSE06_percent": 0}}, "¹⁹⁷Au": {"I": "3/2", "γ/2π_MHz/T": 0.741, "Q_barn": 0.547, "natural_abundance_percent": 100.0, "tests_on_radicals": {"with pure d spin": {"all_electron_a_in_HSE06_MHz": -179, "VASP's_error_percent": {"HSE06": -9, "PBEsol": 14}}, "with s-like spin": {"all_electron_a_in_HSE06_MHz": 2786, "VASP's_error_percent": {"HSE06": 5, "r²SCAN": 8, "PBEsol": 12}}, "VASP's_error_in_b_in_HSE06_percent": 25}}, "²⁹Si": {"I": "1/2", "γ/2π_MHz/T": -8.465, "natural_abundance_percent": 4.6832, "tests_on_radicals": {"with s-like spin": {"all_electron_a_in_HSE06_MHz": -416, "VASP's_error_percent": {"HSE06": 1, "r²SCAN": -5, "PBEsol": 2}}, "with pure p spin": {"all_electron_a_in_HSE06_MHz": -145, "VASP's_error_percent": {"HSE06": 3, "r²SCAN": -15, "PBEsol": 8}}, "VASP's_error_in_b_in_HSE06_percent": -1}}}, "about_the_shells": "No symmetry was imposed on the runs. The approximate point group has those of the crystal's operations that keep the nearby atoms within 0.07 Å (0.2 Å in a flexible network, if its bonds match), and the main spins and their couplings within 15%, in HSE06 or on a mesh if one was run. Spins and tensors are averaged over it, since the supercell and its k-point often have less symmetry than the defect. Where they split like nuclei by more than that, the group found is too low. A shell is the nuclei of one element that lie about as far from the defect's middle and whose principal values match within about 5% of the largest, by symmetry or by chance. Its values are their mean, and its place, neighbours and axis are those of one of them. Only the defect's own atoms, those with the most spin and the most strongly coupled are given, and none that lies nearly as close to the defect's image in the next cell. The values are for one frozen structure, whose spin can be gathered on fewer atoms than ESR finds. A real centre that hops or tunnels between like distortions shows their average, and one on another of the host's sites may differ.", "approximate_point_group": "Cs", "shells": [{"nucleus": "¹²¹Sb", "count": 1, "role": "the defect's own", "place_Å": "-0.74 0.74 -0.80", "from_the_nearest_atom_with_the_most_spin_Å": 3.89, "neighbours": "3 Si at 2.53 Å and 1 Au at 2.64 Å", "spin_on_each_atom": {"HSE06": 0.006, "DD-PBE0": 0.007, "r²SCAN": 0.004, "PBEsol": 0.009, "PBEsol on the mesh": 0.013}, "spin_in_its_sphere_in_HSE06": {"s": -0.002, "p": -0.003, "d": 0.004}, "isotropic_a_MHz": {"HSE06": -86.2, "DD-PBE0": -66.0, "r²SCAN": -63.2, "PBEsol": -22.0, "PBEsol on the mesh": -33.9}, "axial_b_MHz": {"PBEsol": 3.79, "PBEsol on the mesh": 0.45}, "principal_values_in_HSE06_MHz": [-89.2, -86.3, -83.0], "quadrupole_coupling_eQVzz/h_MHz": {"HSE06": 271, "DD-PBE0": 254, "r²SCAN": 257, "PBEsol": 230, "PBEsol on the mesh": 204}, "η_in_HSE06": 0.02}, {"nucleus": "¹⁹⁷Au", "count": 1, "role": "the defect's own", "place_Å": "0.74 -0.74 0.80", "from_the_nearest_atom_with_the_most_spin_Å": 2.39, "neighbours": "3 Si at 2.35 to 2.39 Å and 1 Sb at 2.64 Å", "spin_on_each_atom": {"HSE06": 0.198, "DD-PBE0": 0.185, "r²SCAN": 0.185, "PBEsol": 0.149, "PBEsol on the mesh": 0.166}, "spin_in_its_sphere_in_HSE06": {"s": -0.001, "p": 0.086, "d": 0.047}, "isotropic_a_MHz": {"HSE06": -29.6, "r²SCAN": -32.5, "PBEsol": -6.12, "PBEsol on the mesh": 0.8}, "core's_part_of_a_in_HSE06_MHz": -5.73, "axial_b_MHz": {"HSE06": 20.1, "DD-PBE0": 18.5, "r²SCAN": 19.2, "PBEsol": 15.1, "PBEsol on the mesh": 15.5}, "principal_values_in_HSE06_MHz": [-53.2, -46.3, 10.6], "axis_of_b_in_HSE06": "-0.42 0.42 0.80"}, {"nucleus": "²⁹Si", "count": 1, "role": "the one with the most spin in HSE06", "place_Å": "2.01 -2.01 -0.77", "neighbours": "3 Si at 2.32 to 2.35 Å and 1 Au at 2.39 Å", "spin_on_each_atom": {"HSE06": 0.244, "DD-PBE0": 0.221, "r²SCAN": 0.237, "PBEsol": 0.175, "PBEsol on the mesh": 0.182}, "spin_in_its_sphere_in_HSE06": {"s": 0.02, "p": 0.09}, "isotropic_a_MHz": {"HSE06": -170, "DD-PBE0": -145, "r²SCAN": -163, "PBEsol": -112, "PBEsol on the mesh": -122}, "axial_b_MHz": {"HSE06": -28.7, "DD-PBE0": -26.1, "r²SCAN": -27.5, "PBEsol": -20.9, "PBEsol on the mesh": -21.0}, "principal_values_in_HSE06_MHz": [-227, -141, -141], "axis_of_b_in_HSE06": "-0.56 0.56 0.61"}, {"nucleus": "²⁹Si", "count": 2, "place_Å": "0.66 2.09 3.24", "from_the_nearest_atom_with_the_most_spin_Å": 5.89, "neighbours": "4 Si at 2.35 to 2.37 Å", "spin_on_each_atom": {"HSE06": 0.038, "DD-PBE0": 0.038, "r²SCAN": 0.037, "PBEsol": 0.034, "PBEsol on the mesh": 0.037}, "spin_in_its_sphere_in_HSE06": {"s": 0.003, "p": 0.01, "d": 0.003}, "isotropic_a_MHz": {"HSE06": -29.3, "DD-PBE0": -27.1, "r²SCAN": -31.1, "PBEsol": -22.2, "PBEsol on the mesh": -28.8}, "axial_b_MHz": {"HSE06": -3.89, "DD-PBE0": -3.72, "r²SCAN": -3.8, "PBEsol": -2.98, "PBEsol on the mesh": -3.32}, "principal_values_in_HSE06_MHz": [-37.1, -26.1, -24.7], "axis_of_b_in_HSE06": "0.63 -0.54 -0.56"}, {"nucleus": "²⁹Si", "count": 2, "place_Å": "4.69 -1.96 -3.53", "from_the_nearest_atom_with_the_most_spin_Å": 3.85, "neighbours": "4 Si at 2.36 Å", "spin_on_each_atom": {"HSE06": 0.027, "DD-PBE0": 0.027, "r²SCAN": 0.028, "PBEsol": 0.023, "PBEsol on the mesh": 0.027}, "spin_in_its_sphere_in_HSE06": {"s": 0.003, "p": 0.01, "d": 0.001}, "isotropic_a_MHz": {"r²SCAN": -26.5, "PBEsol": -18.8, "PBEsol on the mesh": -25.3}, "axial_b_MHz": {"HSE06": -3.49, "DD-PBE0": -3.44, "r²SCAN": -3.55, "PBEsol": -2.88, "PBEsol on the mesh": -3.06}, "principal_values_in_HSE06_MHz": [-30.7, -20.5, -20.0], "axis_of_b_in_HSE06": "-0.58 0.56 0.59"}, {"nucleus": "²⁹Si", "count": 2, "place_Å": "-3.47 -1.97 4.63", "from_the_nearest_atom_with_the_most_spin_Å": 7.69, "neighbours": "4 Si at 2.35 to 2.36 Å", "spin_on_each_atom": {"HSE06": 0.024, "DD-PBE0": 0.024, "r²SCAN": 0.025, "PBEsol": 0.023, "PBEsol on the mesh": 0.024}, "spin_in_its_sphere_in_HSE06": {"s": 0.003, "p": 0.008, "d": 0.001}, "isotropic_a_MHz": {"HSE06": -23.1, "DD-PBE0": -23.4, "r²SCAN": -26.0, "PBEsol": -28.5, "PBEsol on the mesh": -24.7}, "axial_b_MHz": {"HSE06": -2.83, "DD-PBE0": -2.79, "r²SCAN": -2.86, "PBEsol": -2.39, "PBEsol on the mesh": -2.52}, "principal_values_in_HSE06_MHz": [-28.8, -20.6, -20.0], "axis_of_b_in_HSE06": "-0.57 -0.54 0.62"}, {"nucleus": "²⁹Si", "count": 2, "place_Å": "-0.80 -2.12 1.92", "from_the_nearest_atom_with_the_most_spin_Å": 3.89, "neighbours": "3 Si at 2.31 to 2.35 Å and 1 Au at 2.35 Å", "spin_on_each_atom": {"HSE06": 0.068, "DD-PBE0": 0.065, "r²SCAN": 0.064, "PBEsol": 0.055, "PBEsol on the mesh": 0.062}, "spin_in_its_sphere_in_HSE06": {"s": 0.002, "p": 0.02, "d": 0.004}, "isotropic_a_MHz": {"PBEsol": -6.45, "PBEsol on the mesh": -13.6}, "axial_b_MHz": {"HSE06": -6.93, "DD-PBE0": -6.58, "r²SCAN": -6.58, "PBEsol": -5.45, "PBEsol on the mesh": -6.14}, "principal_values_in_HSE06_MHz": [-27.9, -7.76, -6.4], "axis_of_b_in_HSE06": "-0.62 -0.44 0.65"}, {"nucleus": "²⁹Si", "count": 1, "place_Å": "4.72 -4.72 -0.80", "from_the_nearest_atom_with_the_most_spin_Å": 3.82, "neighbours": "4 Si at 2.35 to 2.36 Å", "spin_on_each_atom": {"HSE06": 0.018, "DD-PBE0": 0.018, "r²SCAN": 0.019, "PBEsol": 0.018, "PBEsol on the mesh": 0.017}, "spin_in_its_sphere_in_HSE06": {"s": 0.002, "p": 0.007, "d": 0.001}, "isotropic_a_MHz": {"HSE06": -14.1, "DD-PBE0": -13.0, "r²SCAN": -15.9, "PBEsol": -12.9, "PBEsol on the mesh": -13.5}, "axial_b_MHz": {"HSE06": -2.45, "DD-PBE0": -2.48, "r²SCAN": -2.62, "PBEsol": -2.41, "PBEsol on the mesh": -2.17}, "principal_values_in_HSE06_MHz": [-19.0, -11.8, -11.5], "axis_of_b_in_HSE06": "-0.57 0.57 0.60"}], "agreement_between_methods": {"about": "Each is against HSE06. The overlap is 1 − Σ|s − s′|/Σ(|s| + |s′|) over all atoms, and is 1 where their spins are the same. The counts and the mean are over the shells above that have a principal value of 5 MHz or more in HSE06, and the mean is of the changes' sizes, in the principal value whose axis lies nearest to that of HSE06's largest.", "DD-PBE0": {"overlap_of_the_atoms'_spins": 0.96, "shells_with_the_same_sign_of_a": "8 of 8", "same_strongest_shell": true, "mean_change_in_the_largest_principal_value_percent": 12}, "r²SCAN": {"overlap_of_the_atoms'_spins": 0.96, "shells_with_the_same_sign_of_a": "8 of 8", "same_strongest_shell": true, "mean_change_in_the_largest_principal_value_percent": 10}, "PBEsol": {"overlap_of_the_atoms'_spins": 0.83, "shells_with_the_same_sign_of_a": "8 of 8", "same_strongest_shell": true, "mean_change_in_the_largest_principal_value_percent": 33}}, "host_crystal": {"space_group": "Fd-3m", "primitive_cell_Å": ["0.0000 2.7221 -2.7221", "-2.7221 -2.7221 0.0000", "0.0000 2.7221 2.7221"], "supercell_matrix": [[-3, -6, -3], [-3, 0, 3], [-3, 0, -3]], "nearest_image_Å": 16.3}, "run_times": ["a rough start in PBEsol or PBEsol+U, an HSE06 relaxation, and the couplings in HSE06 and then in the three other methods, and in PBEsol on a mesh, in VASP (216 atoms): 3,613 s on 32 vCPUs (Intel Xeon)."]}